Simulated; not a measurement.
{"formula": "Sc2O3", "space_group": "C2/m", "property": "Bader charges", "method": {"name": "r²SCAN, with Bader's analysis of the density", "program": "our DFT code", "known_error": "In our tests on over 100 crystals, our DFT code's and VASP's mean charges of an element differed by 0.01 e in the median, and by about 0.3 e at most, in perchlorates, where our DFT code's match a calculation with all the electrons."}, "notes": ["Sites are numbered by element in the order of the structure's list, and are given only where an element's atoms differ by 0.05 e or more.", "A Bader charge is not an oxidation state: in a salt it's usually smaller, and in an alloy it also counts how the atoms share the space.", "Our own script averages the atoms' charges, and gives any maximum of the density on a bond between two like atoms of a non-metal or metalloid to those atoms.", "The remaining notes are on the crystal's structure and ground state.", "The gap in r²SCAN is typically 20 to 30% too narrow, by our tests."], "caution": "The crystal's structure or ground state is in some doubt; see the notes after the results.", "values": {"mean_charges_e": {"Sc": 2.08, "O": -1.39}, "charges_of_unlike_sites_e": {"O1": -1.45, "O2": -1.38, "O3": -1.36, "O4": -1.37, "O5": -1.42}, "mean_basin_volumes_Å3": {"Sc": 8.4, "O": 12.8}}, "structure": {"cell": {"a": 13.245, "b": 3.192, "c": 7.995, "beta": 100.6}, "sites": [["Sc", "4i", 0.1358, 0, 0.4866], ["Sc", "4i", 0.1918, 0, 0.1366], ["Sc", "4i", 0.4689, 0, 0.184], ["O", "2a", 0, 0, 0], ["O", "4i", 0.033, 0, 0.6586], ["O", "4i", 0.2908, 0, 0.3786], ["O", "4i", 0.3263, 0, 0.0349], ["O", "4i", 0.3741, 0, 0.7206]], "relaxed_in": "r²SCAN", "starting_structure": "a calculated one from the Open Quantum Materials Database"}, "ground_state": {"method": "r²SCAN", "program": "our DFT code", "energy_above_hull_meV_per_atom": 66, "magnetic_order": "none"}, "notes_on_the_results": {"notes": ["The remaining notes are on the crystal's structure and ground state.", "The crystal lies 66 meV per atom above another structure of this formula, a measured one (COD 4501808) in space group Ia-3."]}, "run_times": {"this_property": ["Our DFT code, r²SCAN single point with Bader charges (15 atoms, 240 k-points): 7 s on 16 vCPUs (AMD EPYC)."]}}